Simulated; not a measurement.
{"formula": "Ga2Te3", "space_group": "Cc", "property": "electronic permittivity and Born charges", "method": {"name": "HSE06 perturbation theory, with the ions held, on the structure from r²SCAN+rVV10", "program": "dft", "known_error": "In our tests of HSE06 on 19 crystals without moments, the electronic permittivity was typically 2% from the measured one, and at worst 35% too low."}, "notes": ["The structure's stability wasn't tested in HSE06.", "The values leave out spin–orbit coupling.", "The remaining notes are on the crystal's structure and ground state.", "Without spin–orbit coupling, a narrow gap in r²SCAN+rVV10 of a compound of Sb, Te, Hg or Tl can be too wide as well as too narrow.", "With spin–orbit coupling a gap in r²SCAN+rVV10 is usually too narrow, so it needn't be nearer the real one than the gap without."], "caution": "Some of these results are doubtful; see the notes after them.", "structure": {"cell": {"a": 7.23, "b": 12.638, "c": 7.208, "beta": 108.8}, "sites": [["Ga", "4a", 0, 0.0863, 0], ["Ga", "4a", 0.0283, 0.2499, 0.5036], ["Te", "4a", 0.1275, 0.4179, 0.3589], ["Te", "4a", 0.1384, 0.2635, 0.892], ["Te", "4a", 0.1697, 0.0774, 0.3874]], "relaxed_in": "r²SCAN+rVV10", "starting_structure": "a calculated one from the Materials Project"}, "values": {"electronic_permittivity": null, "refractive_index": null, "principal_refractive_indices": null, "birefringence": null, "reflectance_below_the_gap": null, "electronic_polarisability_Å3_per_formula_unit": null, "electronic_permittivity_tensor": null, "born_charges_e": null}, "ground_state": {"method": "r²SCAN+rVV10", "program": "dft", "energy_above_hull_meV_per_atom": 0, "magnetic_order": "none"}, "notes_on_the_results": {"notes": ["The numbers that follow are only as calculated, and are too unsure to count as results. The response to a field didn't converge with the k-points of our usual mesh, and no finer one was run.", "Electronic permittivity ε∞, with the ions held: 8.34 along b, and from 8.41 to 8.91 in the plane of a and c, with a mean of 8.55. Well below the gap and above the vibrations, the mean gives a refractive index of 2.924, and the birefringence is 0.096.", "Born charges in e, as means over directions: Ga1 +2.61 (principal values +2.38, +2.61 and +2.85), Ga2 +2.58, Te1 −1.66 (principal values −2.30, −1.41 and −1.28), Te2 −1.70 (principal values −2.39, −2.08 and −0.61), Te3 −1.83 (principal values −2.41, −2.28 and −0.81).", "Where the gap without exact exchange is narrow or closed, as it is here, HSE06's electronic permittivity can be far off."]}, "run_times": {"this_property": ["HSE06 single point (10 atoms, 3×3×3 k-mesh): 77 s on 16 vCPUs (AMD EPYC).", "HSE06 DFPT permittivity and Born charges with their ground state (10 atoms, 3×3×3 k-mesh): 26 min on 16 vCPUs (Intel Xeon).", "Together these used 7.3 vCPU-hours."]}}